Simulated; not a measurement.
{"formula": "Lu2Te3", "space_group": "Fddd", "property": "spin–orbit splittings at the band edges", "method": {"name": "r²SCAN with spin–orbit coupling", "program": "dft", "known_error": "In our tests on 11 semiconductors with no atom heavier than tellurium, r²SCAN's split-off energies were typically 5% under the measured ones (in Carrier and Wei, arXiv:cond-mat/0403409), while its gaps are usually too narrow, and its spin splittings have had only one test against measurement (Sakano et al., arXiv:1205.3005)."}, "notes": ["The bands, and so the gap, were made self-consistent with spin–orbit coupling, with no atom moved.", "The crystal has an inversion, which with time reversal keeps every level twofold, so no band's spins are split.", "The remaining notes are on the crystal's structure and ground state.", "The ground state's band edges weren't searched for again with spin–orbit coupling, so its gap with that may be too wide. The ground state's two gaps alone don't show whether spin–orbit coupling has inverted the bands.", "Without spin–orbit coupling, a narrow gap in r²SCAN+rVV10 of a compound of Sb, Te, Hg or Tl can be too wide as well as too narrow.", "With spin–orbit coupling a gap in r²SCAN+rVV10 is usually too narrow, unless the bands are inverted, so it needn't be nearer the real one than the gap without."], "structure": {"origin_choice": 2, "cell": {"a": 8.504, "b": 12.015, "c": 25.457}, "sites": [["Lu", "16g", 0.125, 0.125, 0.0424], ["Lu", "16g", 0.125, 0.125, 0.3751], ["Te", "16e", 0.3784, 0.125, 0.125], ["Te", "32h", 0.1247, 0.3754, 0.2082]], "relaxed_in": "r²SCAN+rVV10", "starting_structure": "a calculated one from the Materials Project"}, "values": {"r²SCAN_gap_without_the_coupling_eV": 0.81, "r²SCAN_gap_with_the_coupling_eV": 0.49, "valence_top_at": "Γ", "conduction_bottom_at": "Γ", "valence_spin_splitting_meV": 0, "valence_spin_splitting_coefficient_α_eV_Å": 0, "conduction_spin_splitting_meV": 0, "conduction_spin_splitting_coefficient_α_eV_Å": 0}, "ground_state": {"method": "r²SCAN+rVV10", "program": "dft", "energy_above_hull_meV_per_atom": 0, "magnetic_order": "none"}, "notes_on_the_results": {"notes": ["Without the coupling, the valence edge at Γ has three levels within 2.3 meV. With it, the second pair of levels there lies 1.9 meV lower than the first, and the third 964 meV lower. The closest fit to one threefold level has a split-off energy of 963 meV. That doesn't count as a value, since without the coupling another level lies 720 meV lower, and the coupling here may be strong enough to mingle the two.", "Without the coupling, the conduction edge isn't a threefold level that lies clear of the other bands, so it gets no split-off energy."]}, "run_times": {"this_property": ["r²SCAN single point (20 atoms, 15 k-points): 15 s on 4 vCPUs (AMD EPYC).", "r²SCAN single point (20 atoms, 75 k-points): 25 s on 16 vCPUs (Intel Xeon).", "r²SCAN single point with band energies, 2 runs (20 atoms, 48 k-points): 28 s (bands at 18 k-points) and 33 s (bands at 63 k-points) on 16 vCPUs.", "r²SCAN+SOC single point with band energies (20 atoms, 32 k-points, with a search for the band edges over many further k-points): 48 s on 16 vCPUs (AMD EPYC).", "Together these used 37 vCPU-minutes."]}}